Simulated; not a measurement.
{"formula": "K3TcO2(CN)4", "space_group": "P-1", "property": "relaxed structure and formation energy", "method": {"name": "r²SCAN", "program": "dft", "known_error": "On compounds other than oxides and halides in our tests, it missed measured formation enthalpies by 0.06 eV per atom and volumes by 1.6% on average. Its competing phases and elements may have used one too. Put on one zero, their energies agreed within 0.13 meV per atom in nine of ten, but about one magnetic run in fifty ended in another state."}, "notes": ["A learned potential took the relaxation's first steps, and DFT finished it. No distortion of lower symmetry was looked for, except any that an order of spins or orbitals brings, so the crystal may be unstable against one.", "The hull is built from a list of measured and predicted phases of these elements, in the same method. Most of those were relaxed by a learned potential and then loosely by DFT, which in a few left the potential's cell as it was.", "In our tests the cohesive energies of 22 transition metals missed by 0.4 eV per atom on average, and a compound carries its elements' errors in proportion.", "The density takes Tc's mass number as 98.", "A label such as K1 counts that element's sites, in the structure's order.", "Our list of phases has no other structure of this formula, so none was compared.", "Technetium has no stable isotope, so this crystal is radioactive.", "The gap in r²SCAN is typically 20 to 30% too narrow, by our tests."], "structure": {"cell": {"a": 6.285, "b": 6.979, "c": 7.447, "alpha": 108.07, "beta": 109.95, "gamma": 104.39}, "sites": [["K", "1a", 0, 0, 0], ["K", "2i", 0.457, 0.6652, 0.3016], ["Tc", "1g", 0, 0.5, 0.5], ["C", "2i", 0.1003, 0.4012, 0.7493], ["C", "2i", 0.3267, 0.7939, 0.672], ["O", "2i", 0.1612, 0.366, 0.391], ["N", "2i", 0.1537, 0.3405, 0.8808], ["N", "2i", 0.4912, 0.0527, 0.2542]], "relaxed_in": "r²SCAN", "before_relaxation": {"source": "a measured one from the Crystallography Open Database", "space_group": "P-1", "cell": {"a": 6.254, "b": 6.939, "c": 7.435, "alpha": 108.3, "beta": 109.82, "gamma": 104.14}, "sites": [["K", "1a", 0, 0, 0], ["K", "2i", 0.4563, 0.6646, 0.3008], ["Tc", "1g", 0, 0.5, 0.5], ["C", "2i", 0.0999, 0.3996, 0.7507], ["C", "2i", 0.3293, 0.7966, 0.6746], ["O", "2i", 0.1628, 0.3641, 0.3902], ["N", "2i", 0.1522, 0.3389, 0.8804], ["N", "2i", 0.4902, 0.0509, 0.2506]]}}, "values": {"formation_energy_eV_per_atom": -0.586, "energy_above_hull_meV_per_atom": 194, "cohesive_energy_eV_per_atom": 5.16, "band_gap_eV": 2.59, "gap_is_direct": true, "least_direct_gap_eV": 2.59, "density_g_per_cm3": 2.18, "volume_Å3_per_atom": 19.14, "magnetic_order": "none", "dimensions_of_bonding": 3, "is_polar": false, "nearest_neighbours_Å": {"C–N": 1.16, "Tc–O": 1.77, "K–N": 2.8, "K–O": 2.8}, "neighbours": {"K1": "2 O at 2.85 Å and 4 N (2 at 2.85 and 2 at 2.87 Å) [KO₂N₄ octahedron, angles 76 to 104°]", "K2": "4 N at 2.80 to 3.18 Å, 2 O at 2.80 and 2.83 Å and 3 C (1 at 3.06, 1 at 3.07 and 1 at 3.29 Å) [2 more C at 3.51 to 3.60 Å]", "Tc": "2 O at 1.77 Å (180° apart) and 4 C at 2.13 Å [TcO₂C₄ octahedron]", "C1": "1 N at 1.16 Å, 1 Tc at 2.13 Å (N–C–Tc 178°) and 2 K at 3.06 and 3.29 Å", "C2": "1 N at 1.16 Å, 1 Tc at 2.13 Å (N–C–Tc 172°) and 1 K at 3.07 Å", "O": "1 Tc at 1.77 Å and 3 K (1 at 2.80, 1 at 2.83 and 1 at 2.85 Å)", "N1 and N2": "1 C at 1.16 Å and 3 K at 2.80 to 3.18 Å"}, "shortest_distances_of_other_pairs_Å": {"K–Tc": 3.75}, "lowest_mixture_of_other_formulas": [{"formula": "KCON", "space_group": "R-3c", "share_of_atoms": 0.571, "formation_energy_eV_per_atom": -1.138, "structure_is_from": "our own calculations"}, {"formula": "K2CN2", "space_group": "C2/m", "share_of_atoms": 0.134, "formation_energy_eV_per_atom": -0.598, "structure_is_from": "the Materials Project"}, {"formula": "Tc2N", "space_group": "P6_3/mmc", "share_of_atoms": 0.107, "formation_energy_eV_per_atom": -0.209, "structure_is_from": "the Materials Project"}, {"formula": "KC2N3", "space_group": "P2_1/c", "share_of_atoms": 0.107, "formation_energy_eV_per_atom": -0.256, "structure_is_from": "the Materials Project"}, {"formula": "C", "share_of_atoms": 0.08}], "energy_above_that_mixture_meV_per_atom": 194}, "measured": ["Measured at 90 K: a = 6.254 Å, b = 6.939 Å, c = 7.435 Å, α = 108.30°, β = 109.82° and γ = 104.14° (Chatterjee et al., Acta Crystallographica E, 2010; COD 2227116). The relaxed volume is 1.1% larger. In the measured cell, the relaxed fractional coordinates put every atom within 0.03 Å of its measured place.", "Measured: volume 18.93 Å³/atom (90 K, diffraction)."], "notes_on_the_results": {"notes": ["The formation energy is relative to bcc K, hcp Tc, graphite, O₂ molecules and N₂ molecules.", "The relaxed crystal is itself among the listed phases, one from the Materials Project, and the Materials Project or the COD lists a sample in its space group.", "No moments survive from a start with parallel spins.", "The band gap is direct, at the zone-boundary point k = (0.5, 0, 0). Here k is in the reciprocal axes of the conventional cell."]}, "run_times": {"relaxation_and_ground_state": ["r²SCAN single point (14 atoms, 36 k-points, spin-polarised): 18 s on 4 vCPUs (AMD EPYC).", "r²SCAN single point (14 atoms, 150 k-points): 9 s on 16 vCPUs (AMD EPYC).", "r²SCAN relaxation (14 atoms, 36 k-points, 5 steps): 10 s on 16 vCPUs (AMD EPYC).", "r²SCAN single point with band energies, 2 runs (14 atoms, 36 k-points): 8 s (bands at 46 k-points) and 10 s (bands at 154 k-points) on 16 vCPUs (AMD EPYC).", "r²SCAN single point with band energies (14 atoms, 36 k-points, bands at 15 k-points): 11 s on 4 vCPUs (AMD EPYC).", "Together these used 12 vCPU-minutes."]}}